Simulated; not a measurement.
{"material": "TiZn₃ on Si(001)", "family": "metallic compounds on silicon and germanium", "design": {"semiconductor": "Si", "face": "(001)", "contact": "TiZn3"}, "name": "TiZn₃ on Si(001)", "semiconductor": "Si", "semiconductor_face": "(001)", "contact": "TiZn3", "contact_structure": "relaxed from COD 1527931", "contact_space_group": "Pm-3m", "spin": "none, so any magnetic order is left out", "terminating_element": null, "segregated_element": null, "method": "Periodic cells of alternating semiconductor and contact, each with two interfaces and its own orientation of the contact, which takes the strain. The learned potential PET-MAD chose each cell's endings and arrangement. Our DFT code then relaxed all but the semiconductor's middle in r²SCAN (PAW, 480 eV). A barrier joins r²SCAN's Fermi level to the bulk's HSE06 band edges through the electrostatic potential in that middle, with spin–orbit coupling in the valence edge. It and the interface energy are means of the cell's two interfaces. The interface energy is against the bulk semiconductor and the strained contact, whose strain energy is the learned potential's, at the chemical potentials given, which are in the middle of any range that is left free, and against the pure element for any added atoms. That with no reservoir has each cell at the potentials that favour it least, of those that the two crystals allow. A relaxation has settled once its forces are under 0.12 eV/Å and the next step promises under 0.03 eV, or once they are under 0.35 eV/Å and two steps have gained under 0.03 eV.", "check_against_measurements": {"summary": "This method failed its comparison with measurements on such contacts. Against published barriers of 12 compound contacts on Si and Ge, half of them sputtered nitrides and most with one reading, it was 0.30 eV off (root mean square). The difference between two contacts was 0.36 eV off, which is worse than the 0.26 eV of predicting none, and had the right sign in only 7 of 18 pairs that differ by 0.2 eV or more. Three of the nitrides, including the worst miss, had an amorphous layer at the interface, which the calculation lacks, but it fails without them too. SiGe and interface energies are unchecked. So these values are this method's, and aren't known to be a real contact's.", "properties": {}}, "notes": ["every interface is clean and at 0 K; the search lets the outer 3 to 4 Å of each crystal mix, which for a reactive metal can take up most or all of the contact, as that may be only 11 Å thick", "the search is short and can miss the lowest arrangement, and the barriers have no image lowering or band bending", "the k-mesh is shifted to leave out the zone's centre, so states at a band's very edge aren't sampled; a negative barrier means that the Fermi level lies in the band, and its size is rough", "VASP supplied the band edges' small steps from the k-mesh to the true extrema, and the spin–orbit shift"], "caution": "Some of these results are doubtful; see the notes after them.", "electron_barrier_eV": 0.15, "hole_barrier_eV": 0.97, "hse06_band_gap_eV": 1.12, "interface_energy_J_per_m2": 0.21, "interface_energy_with_no_reservoir_J_per_m2": 0.61, "values_are": "means over the cells", "cells_without_a_result": 0, "barrier_standard_error_eV": 0.16, "barrier_standard_error_is": "from the difference between a cell's two interfaces", "chemical_potentials_against_the_elements_eV": {"Si": 0.0, "Ti": -0.45, "Zn": -0.15}, "cells": [{"contact_face": "(100)", "contact_strains_percent": [-0.8, -0.8], "area_angstrom2": 59.2, "formula": "Si71Ti18Zn34", "electron_barrier_eV": 0.15, "hole_barrier_eV": 0.97, "interface_energy_J_per_m2": 0.21, "rough_electron_barriers_at_the_semiconductors_upper_and_lower_faces_from_the_field_in_its_middle_eV": [0.31, -0.02], "depth_of_the_deepest_atom_whose_bonding_differs_from_the_bulks_angstrom": 4.1, "k_mesh": [4, 4, 1], "largest_force_eV_per_angstrom": 0.067, "relaxation_settled": true, "thickest_mixed_layer_angstrom": 1.9, "contact_atoms": 52, "contact_atoms_over_3.6_angstrom_from_the_semiconductors": 24, "structure_from_the_learned_potential": {"lattice_angstrom": [[7.693, 0.0, 0.0], [0.0, 7.693, 0.0], [1.915, -0.017, 36.04]], "species": ["Zn", "Zn", "Zn", "Zn", "Zn", "Zn", "Zn", "Zn", "Zn", "Ti", "Ti", "Ti", "Ti", "Si", "Si", "Si", "Si", "Si", "Si", "Ti", "Ti", "Si", "Si", "Si", "Si", "Si", "Si", "Si", "Si", "Si", "Si", "Si", "Si", "Si", "Si", "Si", "Si", "Si", "Si", "Si", "Si", "Si", "Si", "Si", "Si", "Si", "Si", "Si", "Si", "Si", "Si", "Si", "Si", "Si", "Si", "Si", "Si", "Si", "Si", "Si", "Si", "Si", "Si", "Si", "Si", "Si", "Si", "Si", "Si", "Si", "Si", "Si", "Si", "Si", "Si", "Si", "Si", "Si", "Si", "Si", "Si", "Si", "Si", "Ti", "Ti", "Ti", "Ti", "Si", "Si", "Si", "Zn", "Zn", "Zn", "Zn", "Zn", "Zn", "Zn", "Zn", "Zn", "Ti", "Ti", "Ti", "Ti", "Zn", "Zn", "Zn", "Zn", "Zn", "Zn", "Zn", "Zn", "Zn", "Zn", "Zn", "Zn", "Ti", "Ti", "Ti", "Ti", "Zn", "Zn", "Zn", "Zn"], "cartesian_positions_angstrom": [[3.852, 0.111, -13.099], [3.852, 3.76, -13.098], [7.699, 0.47, -13.049], [7.699, 3.402, -13.046], [5.349, 5.781, -13.028], [2.359, 5.782, -13.026], [2.084, 1.936, -12.991], [5.624, 1.935, -12.99], [7.7, 5.782, -12.552], [1.838, 7.646, -11.062], [5.867, 3.918, -11.06], [1.838, 3.919, -11.06], [5.866, 7.643, -11.063], [3.85, 1.938, -11.008], [3.852, 5.785, -10.851], [7.699, 1.936, -10.721], [7.7, 5.786, -10.138], [1.899, 1.93, -9.054], [5.809, 1.932, -9.052], [3.851, 3.762, -9.047], [3.852, 0.103, -9.047], [5.681, 5.777, -8.886], [2.026, 5.776, -8.886], [5.822, 3.804, -7.469], [1.88, 3.801, -7.47], [5.822, 0.056, -7.469], [1.881, 0.054, -7.47], [3.85, 3.834, -6.117], [3.85, 0.01, -6.117], [0.005, 3.849, -6.108], [0.005, 0.002, -6.108], [3.846, 5.77, -4.76], [3.846, 1.923, -4.76], [0.0, 5.77, -4.76], [0.0, 1.923, -4.76], [5.77, 1.923, -3.4], [5.77, 5.77, -3.4], [1.923, 1.923, -3.4], [1.923, 5.77, -3.4], [5.77, 3.846, -2.04], [5.77, 7.693, -2.04], [1.923, 3.846, -2.04], [1.923, 7.693, -2.04], [0.0, 0.0, -0.68], [0.0, 3.846, -0.68], [3.846, 0.0, -0.68], [3.846, 3.846, -0.68], [0.0, 1.923, 0.68], [0.0, 5.77, 0.68], [3.846, 1.923, 0.68], [3.846, 5.77, 0.68], [1.923, 5.77, 2.04], [1.923, 1.923, 2.04], [5.77, 5.77, 2.04], [5.77, 1.923, 2.04], [1.923, 7.693, 3.4], [1.923, 3.846, 3.4], [5.77, 7.693, 3.4], [5.77, 3.846, 3.4], [3.846, 3.846, 4.76], [3.846, 0.0, 4.76], [0.0, 3.846, 4.76], [0.0, 0.0, 4.76], [3.851, 5.769, 6.123], [3.851, 1.923, 6.118], [7.685, 5.769, 6.126], [7.686, 1.922, 6.121], [1.923, 1.919, 7.451], [1.923, 5.766, 7.46], [5.765, 1.918, 7.508], [5.765, 5.765, 7.517], [1.921, 3.835, 8.802], [1.92, 0.002, 8.804], [5.765, 7.691, 8.894], [5.766, 3.837, 8.893], [0.02, 3.814, 10.209], [0.018, 0.018, 10.211], [3.819, 3.814, 10.214], [3.819, 0.018, 10.214], [0.702, 5.762, 11.327], [3.124, 5.762, 11.329], [0.699, 1.917, 11.415], [3.124, 1.916, 11.417], [3.953, 3.886, 13.114], [3.954, 7.636, 13.115], [7.568, 7.636, 13.117], [7.569, 3.889, 13.118], [5.76, 5.763, 13.212], [5.761, 1.916, 13.223], [1.913, 5.765, 13.433], [1.914, 1.916, 13.528], [1.916, 3.832, 15.174], [1.916, 7.691, 15.176], [3.89, 1.915, 15.195], [7.636, 1.915, 15.196], [3.897, 5.761, 15.214], [7.629, 5.762, 15.216], [5.762, 3.832, 15.228], [5.762, -0.001, 15.228], [7.69, 3.831, 17.141], [7.689, 7.692, 17.142], [3.836, 3.831, 17.141], [3.837, 7.692, 17.141], [1.916, 5.762, 17.083], [1.916, 1.915, 17.14], [5.763, 5.761, 17.188], [5.763, 1.915, 17.186], [1.918, 3.835, 19.073], [1.918, 7.691, 19.073], [5.764, 3.829, 19.128], [5.764, 7.697, 19.128], [7.684, 5.763, 19.082], [7.668, 1.917, 19.124], [3.849, 5.763, 19.082], [3.864, 1.917, 19.125], [7.729, 3.862, 21.104], [7.729, 7.665, 21.104], [3.802, 3.864, 21.105], [3.802, 7.664, 21.105], [1.918, 5.764, 20.88], [1.918, 1.918, 20.906], [5.765, 5.763, 20.937], [5.765, 1.918, 21.035]]}, "structure_relaxed_in_r2scan": {"lattice_angstrom": [[7.693, 0.0, 0.0], [0.0, 7.693, 0.0], [1.913, -0.014, 35.962]], "species": ["Zn", "Zn", "Zn", "Zn", "Zn", "Zn", "Zn", "Zn", "Zn", "Ti", "Ti", "Ti", "Ti", "Si", "Si", "Si", "Si", "Si", "Si", "Ti", "Ti", "Si", "Si", "Si", "Si", "Si", "Si", "Si", "Si", "Si", "Si", "Si", "Si", "Si", "Si", "Si", "Si", "Si", "Si", "Si", "Si", "Si", "Si", "Si", "Si", "Si", "Si", "Si", "Si", "Si", "Si", "Si", "Si", "Si", "Si", "Si", "Si", "Si", "Si", "Si", "Si", "Si", "Si", "Si", "Si", "Si", "Si", "Si", "Si", "Si", "Si", "Si", "Si", "Si", "Si", "Si", "Si", "Si", "Si", "Si", "Si", "Si", "Si", "Ti", "Ti", "Ti", "Ti", "Si", "Si", "Si", "Zn", "Zn", "Zn", "Zn", "Zn", "Zn", "Zn", "Zn", "Zn", "Ti", "Ti", "Ti", "Ti", "Zn", "Zn", "Zn", "Zn", "Zn", "Zn", "Zn", "Zn", "Zn", "Zn", "Zn", "Zn", "Ti", "Ti", "Ti", "Ti", "Zn", "Zn", "Zn", "Zn"], "cartesian_positions_angstrom": [[3.851, 0.11, -13.027], [3.851, 3.753, -13.027], [7.697, 0.504, -12.963], [7.697, 3.36, -12.964], [5.318, 5.778, -12.955], [2.385, 5.778, -12.955], [2.099, 1.932, -12.919], [5.602, 1.932, -12.919], [7.698, 5.778, -12.616], [1.822, 7.613, -11.021], [5.879, 3.942, -11.021], [1.822, 3.943, -11.021], [5.879, 7.613, -11.02], [3.85, 1.93, -10.907], [3.851, 5.776, -10.787], [7.696, 1.931, -10.663], [7.696, 5.777, -10.138], [1.951, 1.929, -9.075], [5.75, 1.928, -9.074], [3.85, 3.78, -9.034], [3.85, 0.078, -9.034], [5.632, 5.775, -8.896], [2.068, 5.775, -8.897], [5.826, 3.802, -7.482], [1.872, 3.802, -7.483], [5.826, 0.055, -7.482], [1.872, 0.054, -7.483], [3.849, 3.828, -6.125], [3.848, 0.02, -6.125], [0.003, 3.846, -6.114], [0.002, 0.001, -6.114], [3.846, 5.77, -4.76], [3.846, 1.923, -4.76], [0.0, 5.77, -4.76], [0.0, 1.923, -4.76], [5.77, 1.923, -3.4], [5.77, 5.77, -3.4], [1.923, 1.923, -3.4], [1.923, 5.77, -3.4], [5.77, 3.846, -2.04], [5.77, 7.693, -2.04], [1.923, 3.846, -2.04], [1.923, 7.693, -2.04], [0.0, 0.0, -0.68], [0.0, 3.846, -0.68], [3.846, 0.0, -0.68], [3.846, 3.846, -0.68], [0.0, 1.923, 0.68], [0.0, 5.77, 0.68], [3.846, 1.923, 0.68], [3.846, 5.77, 0.68], [1.923, 5.77, 2.04], [1.923, 1.923, 2.04], [5.77, 5.77, 2.04], [5.77, 1.923, 2.04], [1.923, 7.693, 3.4], [1.923, 3.846, 3.4], [5.77, 7.693, 3.4], [5.77, 3.846, 3.4], [3.846, 3.846, 4.76], [3.846, 0.0, 4.76], [0.0, 3.846, 4.76], [0.0, 0.0, 4.76], [3.852, 5.769, 6.129], [3.853, 1.923, 6.124], [7.684, 5.769, 6.129], [7.683, 1.923, 6.124], [1.921, 1.92, 7.463], [1.921, 5.767, 7.474], [5.768, 1.921, 7.508], [5.768, 5.767, 7.516], [1.92, 3.838, 8.816], [1.92, 0.003, 8.815], [5.766, 7.694, 8.892], [5.766, 3.84, 8.891], [0.015, 3.818, 10.226], [0.015, 0.02, 10.226], [3.824, 3.818, 10.228], [3.824, 0.02, 10.228], [0.721, 5.765, 11.357], [3.116, 5.765, 11.358], [0.71, 1.919, 11.433], [3.126, 1.918, 11.433], [3.943, 3.891, 13.129], [3.942, 7.636, 13.129], [7.587, 7.636, 13.128], [7.587, 3.891, 13.128], [5.765, 5.764, 13.169], [5.765, 1.917, 13.188], [1.919, 5.764, 13.496], [1.918, 1.917, 13.563], [1.918, 3.839, 15.192], [1.918, 7.688, 15.192], [3.916, 1.917, 15.217], [7.613, 1.917, 15.216], [3.89, 5.763, 15.243], [7.639, 5.763, 15.242], [5.764, 3.846, 15.217], [5.764, -0.013, 15.217], [7.687, 3.834, 17.142], [7.687, 7.693, 17.141], [3.842, 3.834, 17.141], [3.842, 7.693, 17.141], [1.918, 5.763, 17.138], [1.918, 1.917, 17.118], [5.764, 5.764, 17.162], [5.764, 1.917, 17.165], [1.918, 3.804, 19.067], [1.918, 7.723, 19.067], [5.764, 3.826, 19.127], [5.764, 7.7, 19.126], [7.638, 5.763, 19.085], [7.657, 1.917, 19.126], [3.89, 5.763, 19.084], [3.871, 1.917, 19.127], [7.75, 3.881, 21.12], [7.75, 7.645, 21.12], [3.778, 3.882, 21.12], [3.778, 7.644, 21.121], [1.918, 5.763, 20.764], [1.918, 1.917, 20.896], [5.764, 5.763, 20.932], [5.764, 1.917, 21.023]]}}], "notes_on_the_results": {"notes": ["at electron barriers under 0.11 eV the Fermi level is inside r²SCAN's own conduction band, whose electrons may hold the barrier up", "in its cell the two crystals have mixed, so the interface isn't abrupt: the barrier there is that of the mixed layer found, and not of the contact's own crystal and face, and the interface energy includes the heat of that reaction, as far as this thin cell and short search let it go", "the search could add or remove atoms at the chemical potentials given, as if from a reservoir, and the interface energy includes what that gained; had the two crystals been their only source, with pure elements left over, the same cells would give 0.61 J/m², or less if those elements reacted in turn"]}, "run_times": ["structure search with the learned potential PET-MAD, 3 runs (123 to 161 atoms): 873 to 1,109 s each on 16 vCPUs (AMD EPYC).", "r²SCAN relaxation in our DFT code (123 atoms): 77 s on 16 vCPUs (Intel Xeon).", "r²SCAN single point in our DFT code (123 atoms): 554 s on 16 vCPUs (Intel Xeon)."]}